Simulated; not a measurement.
{"formula": "TiCu5Au6", "space_group": "Immm", "property": "Mössbauer parameters", "of": {"nucleus": "197Au"}, "method": {"name": "r²SCAN", "program": "dft", "known_error": "Those of linear gold(I) were 11 to 38% too small, and those of square-planar gold(III) up to 1.9 mm/s off, most of all where the measured one is near zero."}, "notes": ["Spin–orbit coupling is left out, which can move the gradients at and beside Au. In our tests it moved some heavy elements' by next to nothing, and Bi's in Bi₂Se₃ by over half.", "The line was fitted to shifts from −1.47 to +2.45 mm/s, so one outside that range may be further off."], "caution": "Some of these results are doubtful; see the notes after them.", "values": {"sites": {"Au1": {"isomer_shift_mm_per_s": null, "quadrupole_splitting_mm_per_s": -0.27, "Vzz_1e21_V_per_m2": -2.55, "asymmetry": 0.31, "Vzz_axis": "along c"}, "Au2": {"isomer_shift_mm_per_s": null, "quadrupole_splitting_mm_per_s": 0.97, "Vzz_1e21_V_per_m2": 9.13, "asymmetry": 0.15, "Vzz_axis": "along its bonds to Cu and Ti"}}}, "structure": {"cell": {"a": 4.339, "b": 6.384, "c": 12.9}, "sites": [["Ti", "2a", 0, 0, 0], ["Cu", "2d", 0.5, 0, 0.5], ["Cu", "4i", 0, 0, 0.3317], ["Cu", "4j", 0.5, 0, 0.1591], ["Au", "4h", 0, 0.239, 0.5], ["Au", "8l", 0, 0.253, 0.1694]], "relaxed_in": "r²SCAN", "starting_structure": "a calculated one from the Alexandria database"}, "ground_state": {"method": "r²SCAN", "program": "dft", "energy_above_hull_meV_per_atom": 45, "magnetic_order": "none"}, "notes_on_the_results": {"notes": ["The parameters are for atoms at rest. Velocities are for the γ ray of 77.3 keV. The splitting has the sign of eQVzz, for the ground level's tabulated quadrupole moment Q of +547 mb (Stone, IAEA, INDC(NDS)-0833, 2021). A site's number counts its element's sites in the structure's order.", "At Au1 the isomer shift comes out as +3.13 mm/s.", "At Au1, a coarser mesh of k-points changes the quadrupole splitting by 0.02 mm/s.", "At Au2 the isomer shift comes out as +2.32 mm/s.", "By Löwdin's projections in the DFT code, Au1's d orbitals hold 9.69 electrons, and dxy + dx²−y² − (dxz + dyz)/2 − dz² is −0.04, with z along the axis of Vzz; Au2's d orbitals hold 9.72 electrons, and dxy + dx²−y² − (dxz + dyz)/2 − dz² is +0.05, with z along the axis of Vzz. These counts move charge from anions to cations, so they compare only between sites with like neighbours, and to about 0.03 electron. A positive imbalance makes Vzz more positive, but uneven p orbitals, which aren't counted, often outweigh it.", "The isomer shift is against a source in Pt, from the density at the nucleus by a straight line that is fitted to the measured shifts of 12 sites. It misses those by nearly a fifth of their range, so the shift isn't given as a value."]}, "run_times": {"this_property": ["r²SCAN single point with electric field gradients (12 atoms, 1,080 k-points): 2.3 min on 4 vCPUs (Intel Xeon).", "r²SCAN single point with electric field gradients on a coarser k-mesh as a check (12 atoms, 480 k-points): 78 s on 4 vCPUs (Intel Xeon).", "r²SCAN single point (12 atoms, 480 k-points): 68 s on 4 vCPUs (Intel Xeon).", "Together these used 19 vCPU-minutes."]}}